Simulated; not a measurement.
{"formula": "Zr6CuZn5", "space_group": "Immm", "property": "plasma frequency and Fermi velocity", "method": {"name": "r²SCAN", "program": "The DFT code and BoltzTraP2 26.3.1", "known_error": "In our tests on 28 metals, its plasma frequencies missed the measured ones by 13% in the median and were mostly too high, most of all in the magnets Fe and FeSn, at 1.7 and 2.6 times the measured."}, "notes": ["BoltzTraP2 interpolated the bands from 2800 irreducible k-points. The sums over the Fermi surface are at 300 K, without spin–orbit coupling. The plasma frequency is Drude's, unscreened. All electrons are taken to have one mean free path λ, which isn't calculated. Correlations that make electrons heavier are left out."], "structure": {"cell": {"a": 4.687, "b": 6.624, "c": 14.061}, "sites": [["Zr", "4g", 0, 0.2466, 0], ["Zr", "8l", 0, 0.2518, 0.3347], ["Cu", "2b", 0, 0.5, 0.5], ["Zn", "2c", 0.5, 0.5, 0], ["Zn", "4i", 0, 0, 0.1675], ["Zn", "4j", 0.5, 0, 0.3331]], "relaxed_in": "r²SCAN", "starting_structure": "a calculated one from the Alexandria database"}, "values": {"plasma_frequency_eV": 2.85, "rms_fermi_velocity_1e5_m_per_s": 3.14, "resistivity_times_mean_free_path_1e-16_ohm_m2": 19.9, "lowest_plasma_frequency_eV": 2.6, "highest_plasma_frequency_eV": 3.0, "resistivity_times_mean_free_path_along_best_axis_1e-16_ohm_m2": 18.2, "resistivity_times_mean_free_path_along_worst_axis_1e-16_ohm_m2": 24.2}, "ground_state": {"method": "r²SCAN", "program": "dft", "energy_above_hull_meV_per_atom": 19, "magnetic_order": "none"}, "notes_on_the_results": {"notes": ["The plasma frequency is 3.00 eV along a, 2.95 along b and 2.60 along c, with a root mean square of 2.85. On their own k-mesh, these sums have 0.57 states per eV and atom at the Fermi level.", "The resistivity times λ is 18.2 × 10⁻¹⁶ Ω m² along a, 18.4 along b and 24.2 along c, with a harmonic mean of 19.9."]}, "run_times": {"this_property": ["r²SCAN single point with band energies, 10 runs (12 atoms, 192 k-points): from 12 s (bands at 65 k-points) to 51 s (bands at 1,173 k-points) on 16 vCPUs (AMD EPYC), summing to 4.9 min.", "BoltzTraP2, band interpolation and Boltzmann transport, 5 runs (12 atoms): from 3 s (7 bands, 65 irreducible k-points) to 38 s (8 bands, 2,800 irreducible k-points) on 4 vCPUs (AMD EPYC), summing to 55 s.", "Together these used 82 vCPU-minutes."]}}